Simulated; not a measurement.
{"formula": "Ca5Ge3O11", "space_group": "P-1", "property": "point defect", "of": {"defect": "Ge on Ca's site", "site": ["Ca", "2i", 0.2887, 0.7009, 0.0044]}, "method": {"name": "r²SCAN supercell at one k-point, searched from several starting structures in PBEsol, corrected for its size, and set against HSE06's band edges", "program": "VASP 6.6.1, with our DFT code for the band edges and the permittivity, and pydefect 0.10.1 for the correction", "known_error": "This sort of defect wasn't checked systematically, but donors' levels deeper than 0.1 eV were 0.4 eV from measured ones on average, and anion vacancies' 0.6 eV; formation energies were 0.5 eV off for Schottky and Frenkel pairs, nearly all in halides, and a like calculation of neutral oxygen vacancies was 0.8 eV off."}, "notes": ["The remaining notes are on the crystal's structure and ground state.", "The gap in r²SCAN is typically 20 to 30% too narrow, by our tests."], "caution": "Some of these results are doubtful; see the notes after them.", "values": {"host_band_gap_eV": 5.19, "stable_charges": [2, 0], "further_charges_may_be_stable": true, "transition_levels": [{"charges": "+2/0", "above_valence_band_eV": 2.93, "below_conduction_band_eV": 2.26}], "formation_energy_with_fermi_level_at_valence_band_top_eV": {"+2": -4.28, "+1": -0.99, "0": 1.58}, "formation_energy_with_fermi_level_in_mid_gap_eV": 0.91, "growth_for_these_energies": {"favours_the_defect": "most", "chemical_potentials_from_elements_at_0_K_eV": {"Ge": 0.0, "Ca": -4.08}, "in_equilibrium_with": ["the phases into which the crystal would decompose, in its place", "elemental Ge", "solid CaGeO₃ from the Materials Project", "solid Ca₂GeO₄ from the Materials Project"]}, "opposite_growth": {"chemical_potentials_from_elements_at_0_K_eV": {"Ge": -3.53, "Ca": -5.84}, "in_equilibrium_with": ["the phases into which the crystal would decompose, in its place", "O₂ gas at 1000 K and 1 bar", "solid CaGeO₃ from the Materials Project", "solid Ca₂GeO₄ from the Materials Project"], "adds_to_formation_energy_eV": 1.77}, "capture_of_a_carrier": {"charge_before": 1, "captures": "electron", "zero_phonon_line_eV": 2.61, "relaxation_energy_eV": 1.55, "mean_phonon_energy_meV": 47, "huang_rhys_factor": 33.3, "classical_barrier_to_nonradiative_capture_eV": 0.18, "emission_peak_if_radiative_eV": 1.07, "emission_width_at_300_K_eV": 0.75}}, "structure": {"cell": {"a": 6.96, "b": 6.981, "c": 11.019, "alpha": 85.45, "beta": 84.47, "gamma": 77.53}, "sites": [["Ca", "2i", 0.0032, 0.0325, 0.2431], ["Ca", "2i", 0.0747, 0.4506, 0.7536], ["Ca", "2i", 0.2887, 0.7009, 0.0044], ["Ca", "2i", 0.318, 0.6743, 0.4931], ["Ca", "2i", 0.4596, 0.0947, 0.7681], ["Ge", "2i", 0.1939, 0.1828, 0.4636], ["Ge", "2i", 0.2059, 0.2142, 0.0159], ["Ge", "2i", 0.4542, 0.4263, 0.2675], ["O", "2i", 0.0107, 0.6859, 0.8946], ["O", "2i", 0.0251, 0.7118, 0.6051], ["O", "2i", 0.1319, 0.1533, 0.8766], ["O", "2i", 0.1645, 0.1579, 0.621], ["O", "2i", 0.248, 0.5779, 0.2117], ["O", "2i", 0.2834, 0.9664, 0.3873], ["O", "2i", 0.2924, 0.9941, 0.1025], ["O", "2i", 0.3658, 0.3414, 0.4237], ["O", "2i", 0.3742, 0.3612, 0.9633], ["O", "2i", 0.3991, 0.7788, 0.7956], ["O", "2i", 0.4085, 0.4274, 0.6696]], "relaxed_in": "r²SCAN", "starting_structure": "a measured one from the Crystallography Open Database"}, "ground_state": {"method": "r²SCAN", "program": "our DFT code", "energy_above_hull_meV_per_atom": 10, "magnetic_order": "none"}, "notes_on_the_results": {"notes": ["Charges from +2 to 0 were calculated, in a supercell of 114 atoms whose images lie 10.9 Å apart. There, at one mean-value k-point, away from Γ, VASP relaxed 13 defect structures with PBEsol, and then, with r²SCAN, the best at each charge that the defect held. A relaxation stops, often at its first step in the second functional, once it is predicted to gain under 4 meV more in the first or 8 meV in the second, and that gain is counted. One that runs out of steps may have up to 50 meV left. The size correction (after Kumagai and Oba) uses a static permittivity of 8.8 to 12.8 by axis. Of three sites it is on the one that is lowest at a charge of +2, by 0.02 and 0.91 eV in PBEsol. Its other charges were started only there, and on another site its levels may differ. Of the five sites that Ca has, only three were calculated.", "Aligned by the mean electrostatic potential, HSE06's valence-band top lies 0.76 eV below r²SCAN's, and its conduction-band bottom 0.31 eV above r²SCAN's, whose gap is 4.11 eV with the supercell's settings. Unless it is said below, a deep level stays put while those edges move, so its depth changes by that edge's shift.", "The level (+2/0) takes more than one electron at once (negative U), and there the charge +1 lies 0.35 eV higher.", "At a charge of +2, it has 6 O at 1.96 Å, where Ca had 6 O at 2.35 to 2.41 Å, and lies 0.3 Å off the site. At a charge of 0, it has 4 O at 2.04 to 2.58 Å, where Ca had 6 O at 2.35 to 2.41 Å (of which 2 O are now 2.70 to 2.84 Å away), and lies 0.3 Å off the site.", "These energies put the crystal 10 meV per atom above its competing phases of other formulas, which is within the functional's error, so it is taken as level with them, which narrows the chemical potentials' range or fixes them.", "At a charge of +1 the defect can capture an electron from the conduction-band bottom, which frees 2.61 eV. The atoms then move, by 5.1 amu^½ Å in mass-weighted distance, and give 1.55 eV to phonons, so the emission peaks at 1.07 eV. Of that relaxation, 0.35 eV is the correction for the cell's size, mostly for the ions' polarisation beyond it. The motion and its forces are only those within the cell. By the forces that set off that motion, the phonons' mean energy is 47 meV, and so the Huang–Rhys factor is 33. That makes the band 0.63 eV wide at half its height in the cold, and 0.75 eV at 300 K. The two states' parabolas cross 0.18 eV up, which is the classical barrier to capture without light. Any error in HSE06's gap passes into these energies. This capture is at the level (+1/0), 2.58 eV above the valence-band top and 2.61 eV below the conduction-band bottom. That isn't among the levels above, since the state at a charge of +1 misses being stable by 0.35 eV where it comes nearest. In that state, with one unpaired electron and 42% of the atoms' spin on one Ge, it has 6 O at 1.91 to 2.55 Å, where Ca had 6 O at 2.35 to 2.41 Å, and lies 0.3 Å off the site. Stiff modes rule the phonons' mean energy, so the Huang–Rhys factor is a lower bound. The electron is taken from its band's edge, though by this method it first traps itself in this crystal, by 0.88 eV, which would lower the zero-phonon line by as much. In our tests in GaN, this method's emission peaks were 0.15 to 0.9 eV too low.", "No run was made at a negative charge, since the search stops where PBEsol shows no level of the defect's own for more electrons, so such a state isn't ruled out.", "O₂ is taken as no richer than at 1000 K and 1 bar, and all else is at 0 K. With the Fermi level less than 2.14 eV above the valence-band top its energy is below zero, so it would form until it had pushed the Fermi level back.", "Only the nearest neighbours are listed, so longer bonds may be left out. HSE06 often makes so wide a gap too narrow, by a few tenths of an eV or, in the widest, by over 2 eV, so levels may lie further from one edge or both than is given, and one just inside the true gap may be missed. The edges' error also passes into the formation energies of charged states, and of those with a shallow or localised carrier."]}, "run_times": {"this_property": ["Our DFT code, r²SCAN single point (38 atoms, 18 k-points): 9 s on 16 vCPUs (AMD EPYC).", "Our DFT code, HSE06 single point with band energies (38 atoms, 12 k-points, bands at 2 k-points): 4.3 min on 16 vCPUs (AMD EPYC).", "Our DFT code, r²SCAN single point with band energies (38 atoms, 48 k-points, bands at 4 k-points): 20 s on 16 vCPUs (AMD EPYC).", "Our DFT code, r²SCAN DFPT Γ-point phonons, permittivity and Born charges with their ground state (38 atoms, 18 k-points, further k-points of its own for the field's response): 2.5 min on 16 vCPUs (AMD EPYC).", "pydefect, finite-size charge corrections, 11 runs: 2 to 4 s each on 4 vCPUs, summing to 29 s.", "Its runs, timed or not, include those on the perfect crystal, and any on an element, but not those behind its hull of competing phases."]}}